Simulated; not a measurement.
{"formula": "Cu3TaTe2S2", "space_group": "Cmm2", "property": "dielectric response", "method": {"name": "r²SCAN perturbation theory, at 0 K", "program": "dft", "known_error": "In our tests against measurements, in r²SCAN, electronic permittivities over 5, in transition metals' compounds, were typically 16% too high (12 crystals), and static ones under 20 in those compounds were 13% off (10, mostly measured at room temperature)."}, "notes": ["In our tests on crystals that have gaps under 1.5 eV and no Pb or Bi, the electronic permittivity was up to 40% off.", "Our six compounds of Cu had electronic permittivities 15 to 38% too high.", "The indices and the reflectance, at normal incidence, hold well below the gap and above the vibrations, and the polarisability is by Clausius and Mossotti's relation. A single permittivity is a mean over directions, and the single index and the reflectance follow from the mean electronic permittivity. The principal indices are listed lowest first, and the birefringence is their spread.", "Tensors have x along a and y in the plane of a and b, and a Born tensor is that of the atom at its site's listed position, with a row for each direction of the field. An element's sites are numbered in the structure's order.", "The listed frequencies are harmonic, at Γ and transverse, with each degenerate set given once. Stability away from Γ wasn't calculated.", "The static permittivity is for a cell that keeps its shape, so it leaves out any part from a piezoelectric strain.", "The values leave out spin–orbit coupling.", "The remaining notes are on the crystal's structure and ground state.", "r²SCAN puts Cu's and Ag's filled d levels too high, so such a compound's gap is typically 0.6 to 1.1 eV too narrow, and can close."], "caution": "Some of these results are doubtful; see the notes after them.", "values": {"static_permittivity": 7.5, "electronic_permittivity": 7.21, "ionic_permittivity": 0.29, "refractive_index": 2.69, "principal_refractive_indices": [2.618, 2.634, 2.802], "birefringence": 0.184, "reflectance_below_the_gap": 0.209, "electronic_polarisability_Å3_per_formula_unit": 30.3, "static_permittivity_tensor": [[8.07, 0, 0], [0, 7.31, 0], [0, 0, 7.13]], "electronic_permittivity_tensor": [[7.85, 0, 0], [0, 6.94, 0], [0, 0, 6.86]], "born_charges_e": [{"site": "Cu1", "mean": 0.26, "tensor": [[0.36, 0, 0], [0, 0.29, 0], [0, 0, 0.15]]}, {"site": "Cu2", "mean": 0.3, "tensor": [[0.19, -0.06, 0], [-0.08, 0.36, 0], [0, 0, 0.36]]}, {"site": "Ta", "mean": 1.71, "tensor": [[1.48, 0, 0], [0, 1.82, 0], [0, 0, 1.82]]}, {"site": "Te", "mean": -0.42, "tensor": [[-0.85, 0, -0.66], [0, -0.02, 0], [-0.62, 0, -0.38]]}, {"site": "S", "mean": -0.87, "tensor": [[-0.26, 0, 0], [0, -1.39, 0.72], [0, 0.74, -0.96]]}], "infrared_active_frequencies_cm-1": [70, 79, 109, 119, 121, 132, 134, 140, 155, 161, 164, 218, 228, 229, 248, 254, 402, 409], "permittivity_that_each_adds": [0.01, 0.01, 0.01, 0.0, 0.0, 0.01, 0.0, 0.0, 0.01, 0.01, 0.0, 0.01, 0.01, 0.01, 0.04, 0.02, 0.09, 0.05], "other_optical_frequencies_cm-1": [76, 140, 241], "highest_polar_longitudinal_frequency_cm-1": 413}, "structure": {"cell": {"a": 7.975, "b": 8.298, "c": 5.691}, "sites": [["Cu", "2a", 0, 0, 0], ["Cu", "4c", 0.25, 0.25, 0.4702], ["Ta", "2a", 0, 0, 0.4893], ["Te", "4d", 0.2724, 0, 0.7524], ["S", "4e", 0, 0.2257, 0.2532]], "relaxed_in": "r²SCAN", "starting_structure": "a calculated one, made by putting other elements into a structure from the Materials Project or the Crystallography Open Database and relaxing it with the learned potential PET-OMat"}, "ground_state": {"method": "r²SCAN", "program": "dft", "energy_above_hull_meV_per_atom": 5, "magnetic_order": "none"}, "notes_on_the_results": {"notes": ["The k-mesh may be coarse for the vibrations. It wasn't refined further, since a small error in their forces would change the static permittivity by under 4%.", "Of the 0.29 that the ions add to the mean permittivity, 0.09 comes from the vibration at 402 cm⁻¹ (kinetic energy 82% S and 17% Ta), 0.05 from that at 409 cm⁻¹ (90% S) and 0.04 from that at 248 cm⁻¹ (52% S, 21% Ta, 14% Cu and 13% Te). The polar vibrations' mean frequency, weighted by what each adds and taken over inverse squares, is 216 cm⁻¹. That leaves out those under 79 cm⁻¹, which together add only 0.01.", "The lowest optical vibration's kinetic energy is 54% Te and 41% Cu, and the highest one's 90% S."]}, "run_times": {"this_property": ["r²SCAN DFPT Γ-point phonons, permittivity and Born charges with their ground state (8 atoms, 96 k-points, further k-points of its own for the field's response): 36 s on 16 vCPUs (AMD EPYC)."]}}